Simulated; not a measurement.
{"material": "YIn on diamond(001)", "family": "contacts to diamond", "design": {"semiconductor": "diamond", "face": "(001)", "contact": "YIn", "termination": null}, "name": "YIn on diamond(001)", "semiconductor": "diamond", "semiconductor_face": "(001)", "contact": "YIn", "contact_structure": "relaxed from COD 1539397", "contact_space_group": "Pm-3m", "spin": "none, so any magnetic order is left out", "terminating_element": null, "segregated_element": null, "method": "Periodic cells of alternating semiconductor and contact, each with two interfaces and its own orientation of the contact, which takes the strain. The learned potential PET-MAD chose each cell's endings and arrangement. Our DFT code then relaxed all but the semiconductor's middle in r²SCAN (PAW, 480 eV). A barrier joins r²SCAN's Fermi level to the bulk's HSE06 band edges through the electrostatic potential in that middle, with spin–orbit coupling in the valence edge. It and the interface energy are means of the cell's two interfaces. The interface energy is against the bulk semiconductor and the strained contact, whose strain energy is the learned potential's, at the chemical potentials given, which are in the middle of any range that is left free, and against the pure element for any added atoms. That with no reservoir has each cell at the potentials that favour it least, of those that the two crystals allow. A relaxation has settled once its forces are under 0.12 eV/Å and the next step promises under 0.03 eV, or once they are under 0.35 eV/Å and two steps have gained under 0.03 eV.", "check_against_measurements": {"summary": "This method failed its comparison with measurements on such contacts. Against published hole barriers of 38 contacts on bare or terminated diamond, it was 0.62 eV off (root mean square), and 0.31 eV too high on average. The difference between two contacts or terminations was 0.66 eV off, which ties with the 0.67 eV of predicting none. Compounds and interface energies are unchecked. That comparison came before terminated faces were made to keep their order, and a rerun of most of those cases was no better. The calculated gap is 5.30 eV, against a measured 5.47 (as quoted by Baumann and Nemanich, Journal of Applied Physics 83, 2072, 1998). So these values are this method's, and aren't known to be a real contact's.", "properties": {}}, "notes": ["with one cell, the barrier is that of the arrangement found, and another search could give a different one", "every interface is clean and at 0 K; the search lets the outer 3 to 4 Å of each crystal mix, which for a reactive metal can take up most or all of the contact, as that may be only 11 Å thick", "the search is short and can miss the lowest arrangement, and the barriers have no image lowering or band bending", "the k-mesh is shifted to leave out the zone's centre, so states at a band's very edge aren't sampled; a negative barrier means that the Fermi level lies in the band, and its size is rough", "VASP supplied the band edges' small steps from the k-mesh to the true extrema, and the spin–orbit shift"], "caution": "Some of these results are doubtful; see the notes after them.", "electron_barrier_eV": 4.75, "hole_barrier_eV": 0.55, "hse06_band_gap_eV": 5.3, "interface_energy_J_per_m2": 1.98, "interface_energy_with_no_reservoir_J_per_m2": 2.37, "values_are": "means over the cells", "cells_without_a_result": 0, "barrier_standard_error_eV": 0.14, "barrier_standard_error_is": "from the 0.14 eV by which such a contact's cells usually scatter", "chemical_potentials_against_the_elements_eV": {"C": 0.0, "Y": -0.62, "In": -0.62}, "cells": [{"contact_face": "(100)", "contact_strains_percent": [-5.1, -5.1], "area_angstrom2": 25.4, "formula": "C88In6Y8", "electron_barrier_eV": 4.75, "hole_barrier_eV": 0.55, "interface_energy_J_per_m2": 1.98, "k_mesh": [6, 6, 1], "largest_force_eV_per_angstrom": 0.27, "relaxation_settled": true, "thickest_mixed_layer_angstrom": 0.0, "contact_atoms": 14, "contact_atoms_over_3.6_angstrom_from_the_semiconductors": 10, "structure_from_the_learned_potential": {"lattice_angstrom": [[5.035, 0.0, 0.0], [0.0, 5.035, 0.0], [-1.242, -0.008, 35.056]], "species": ["In", "In", "Y", "Y", "C", "C", "C", "C", "C", "C", "C", "C", "C", "C", "C", "C", "C", "C", "C", "C", "C", "C", "C", "C", "C", "C", "C", "C", "C", "C", "C", "C", "C", "C", "C", "C", "C", "C", "C", "C", "C", "C", "C", "C", "C", "C", "C", "C", "C", "C", "C", "C", "C", "C", "C", "C", "C", "C", "C", "C", "C", "C", "C", "C", "C", "C", "C", "C", "C", "C", "C", "C", "C", "C", "C", "C", "C", "C", "C", "C", "C", "C", "C", "C", "C", "C", "C", "C", "C", "C", "C", "C", "Y", "Y", "In", "In", "Y", "Y", "In", "In", "Y", "Y"], "cartesian_positions_angstrom": [[3.77, 5.039, -13.688], [1.257, 2.522, -13.676], [1.252, 0.004, -11.594], [3.769, 2.52, -11.154], [2.513, 4.196, -9.735], [2.515, 0.847, -9.736], [5.025, 0.846, -9.736], [5.023, 4.198, -9.732], [1.252, 1.166, -8.913], [3.769, 1.161, -8.916], [1.252, 3.874, -8.912], [3.766, 3.88, -8.915], [1.266, 2.52, -8.1], [3.776, 2.52, -8.094], [1.257, 0.003, -7.909], [3.776, 0.004, -7.907], [2.524, 2.521, -7.164], [5.035, 2.516, -7.172], [2.517, -0.001, -7.063], [5.034, 5.038, -7.062], [5.036, 1.274, -6.22], [2.515, 1.271, -6.224], [2.517, 3.767, -6.221], [5.038, 3.763, -6.225], [1.259, 1.275, -5.332], [3.774, 1.277, -5.337], [1.259, 3.763, -5.334], [3.778, 3.763, -5.337], [3.777, 0.001, -4.454], [1.259, 0.002, -4.451], [1.258, 2.519, -4.439], [3.777, 2.52, -4.439], [2.518, 2.518, -3.561], [2.518, 0.0, -3.561], [0.0, 2.518, -3.561], [0.0, 0.0, -3.561], [2.518, 3.777, -2.67], [2.518, 1.259, -2.67], [0.0, 3.777, -2.67], [0.0, 1.259, -2.67], [3.777, 1.259, -1.78], [3.777, 3.777, -1.78], [1.259, 1.259, -1.78], [1.259, 3.777, -1.78], [3.777, 2.518, -0.89], [3.777, 5.036, -0.89], [1.259, 2.518, -0.89], [1.259, 5.036, -0.89], [0.0, 0.0, 0.0], [0.0, 2.518, 0.0], [2.518, 0.0, 0.0], [2.518, 2.518, 0.0], [0.0, 1.259, 0.89], [0.0, 3.777, 0.89], [2.518, 1.259, 0.89], [2.518, 3.777, 0.89], [1.259, 3.777, 1.78], [1.259, 1.259, 1.78], [3.777, 3.777, 1.78], [3.777, 1.259, 1.78], [1.259, 0.0, 2.67], [1.259, 2.518, 2.67], [3.777, 0.0, 2.67], [3.777, 2.518, 2.67], [2.518, 2.518, 3.561], [2.518, 0.0, 3.561], [5.036, 2.518, 3.561], [5.036, 0.0, 3.561], [2.517, 1.247, 4.45], [-0.004, 3.789, 4.449], [5.036, 1.248, 4.45], [2.517, 3.786, 4.448], [1.258, 1.25, 5.34], [3.773, 3.787, 5.335], [3.777, 1.247, 5.338], [1.257, 3.79, 5.337], [1.254, 2.518, 6.185], [3.768, 2.519, 6.179], [3.774, 5.031, 6.284], [1.258, 0.004, 6.284], [-0.006, 2.517, 7.025], [2.511, 2.516, 7.032], [0.0, 0.002, 7.201], [2.513, -0.005, 7.214], [0.0, 1.357, 8.033], [5.032, 3.679, 8.032], [2.514, 3.681, 8.038], [2.515, 1.348, 8.036], [1.248, 3.361, 8.86], [3.782, 1.671, 8.862], [1.25, 1.677, 8.859], [3.781, 3.356, 8.859], [-0.002, -0.003, 10.302], [2.516, 2.515, 10.716], [2.529, -0.002, 12.776], [-0.001, 2.507, 12.799], [2.527, 2.51, 14.946], [0.011, 5.026, 14.927], [0.009, 2.511, 17.088], [2.528, 5.029, 17.07], [2.531, 2.51, 19.23], [0.014, 5.028, 19.218]]}, "structure_relaxed_in_r2scan": {"lattice_angstrom": [[5.035, 0.0, 0.0], [0.0, 5.035, 0.0], [-1.257, -0.002, 34.945]], "species": ["In", "In", "Y", "Y", "C", "C", "C", "C", "C", "C", "C", "C", "C", "C", "C", "C", "C", "C", "C", "C", "C", "C", "C", "C", "C", "C", "C", "C", "C", "C", "C", "C", "C", "C", "C", "C", "C", "C", "C", "C", "C", "C", "C", "C", "C", "C", "C", "C", "C", "C", "C", "C", "C", "C", "C", "C", "C", "C", "C", "C", "C", "C", "C", "C", "C", "C", "C", "C", "C", "C", "C", "C", "C", "C", "C", "C", "C", "C", "C", "C", "C", "C", "C", "C", "C", "C", "C", "C", "C", "C", "C", "C", "Y", "Y", "In", "In", "Y", "Y", "In", "In", "Y", "Y"], "cartesian_positions_angstrom": [[3.778, 5.037, -13.708], [1.26, 2.517, -13.649], [1.261, -0.0, -11.576], [3.778, 2.518, -11.19], [2.524, 4.179, -9.741], [2.524, 0.857, -9.744], [5.033, 0.857, -9.746], [5.031, 4.18, -9.746], [1.26, 1.174, -8.916], [3.779, 1.165, -8.91], [1.256, 3.854, -8.92], [3.781, 3.867, -8.907], [1.261, 2.516, -8.1], [3.77, 2.514, -8.082], [1.263, -0.005, -7.929], [3.775, -0.001, -7.913], [2.513, 2.514, -7.162], [5.036, 2.519, -7.173], [2.516, 0.0, -7.068], [5.04, 5.033, -7.077], [5.036, 1.27, -6.235], [2.517, 1.269, -6.221], [2.516, 3.764, -6.225], [5.035, 3.764, -6.231], [1.254, 1.272, -5.338], [3.781, 1.271, -5.339], [1.256, 3.763, -5.339], [3.778, 3.76, -5.338], [3.776, -0.002, -4.454], [1.259, -0.001, -4.453], [1.259, 2.518, -4.444], [3.776, 2.515, -4.443], [2.518, 2.518, -3.561], [2.518, 0.0, -3.561], [0.0, 2.518, -3.561], [0.0, 0.0, -3.561], [2.518, 3.777, -2.67], [2.518, 1.259, -2.67], [0.0, 3.777, -2.67], [0.0, 1.259, -2.67], [3.777, 1.259, -1.78], [3.777, 3.777, -1.78], [1.259, 1.259, -1.78], [1.259, 3.777, -1.78], [3.777, 2.518, -0.89], [3.777, 5.036, -0.89], [1.259, 2.518, -0.89], [1.259, 5.036, -0.89], [0.0, 0.0, 0.0], [0.0, 2.518, 0.0], [2.518, 0.0, 0.0], [2.518, 2.518, 0.0], [0.0, 1.259, 0.89], [0.0, 3.777, 0.89], [2.518, 1.259, 0.89], [2.518, 3.777, 0.89], [1.259, 3.777, 1.78], [1.259, 1.259, 1.78], [3.777, 3.777, 1.78], [3.777, 1.259, 1.78], [1.259, 0.0, 2.67], [1.259, 2.518, 2.67], [3.777, 0.0, 2.67], [3.777, 2.518, 2.67], [2.518, 2.518, 3.561], [2.518, 0.0, 3.561], [5.036, 2.518, 3.561], [5.036, 0.0, 3.561], [2.514, 1.246, 4.453], [0.001, 3.789, 4.451], [5.037, 1.247, 4.45], [2.518, 3.79, 4.452], [1.257, 1.243, 5.346], [3.777, 3.792, 5.342], [3.777, 1.247, 5.338], [1.259, 3.788, 5.342], [1.258, 2.517, 6.187], [3.774, 2.518, 6.184], [3.773, 5.039, 6.285], [1.262, -0.004, 6.29], [-0.002, 2.519, 7.034], [2.517, 2.523, 7.045], [-0.002, 0.002, 7.204], [2.519, 0.002, 7.221], [-0.001, 1.354, 8.032], [5.036, 3.685, 8.031], [2.517, 3.698, 8.041], [2.518, 1.346, 8.038], [1.254, 3.375, 8.868], [3.781, 1.662, 8.868], [1.254, 1.662, 8.867], [3.781, 3.376, 8.867], [0.0, 0.001, 10.315], [2.518, 2.519, 10.699], [2.52, 0.001, 12.777], [0.001, 2.516, 12.835], [2.52, 2.517, 14.937], [0.003, 5.034, 14.854], [0.003, 2.516, 17.042], [2.521, 5.035, 17.033], [2.521, 2.517, 19.22], [0.004, 5.034, 19.137]]}}], "notes_on_the_results": {"notes": ["at hole barriers under 0.59 eV the Fermi level is inside r²SCAN's own valence band, whose holes may hold the barrier up", "the search could add or remove atoms at the chemical potentials given, as if from a reservoir, and the interface energy includes what that gained; had the two crystals been their only source, with pure elements left over, the same cells would give 2.37 J/m², or less if those elements reacted in turn"]}, "run_times": ["structure search with the learned potential PET-MAD, 4 runs (102 to 232 atoms): 577 to 1,093 s each on 16 vCPUs (AMD EPYC).", "r²SCAN relaxation in our DFT code (102 atoms): 176 s on 16 vCPUs (AMD EPYC).", "r²SCAN single point in our DFT code (102 atoms): 99 s on 16 vCPUs (AMD EPYC)."]}